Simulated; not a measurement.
{"formula": "YbFe(PO4)2", "space_group": "C2/m", "property": "effective masses", "method": {"name": "r²SCAN+U without spin–orbit coupling or phonons, as the bare bands' conductivity masses, averaged over each edge's carriers at 300 K", "program": "The DFT code and BoltzTraP2 26.3.1", "known_error": "We have no test on magnets or on bands as narrow as its electrons', whose masses depend strongly on the functional and the U, and whose real carriers often hop as small polarons."}, "notes": ["A carrier's mass is the harmonic mean over directions.", "The distance to the next band is the least at one k-point, among the states within 0.1 eV of the edge.", "The masses are averaged over magnetic domains.", "Spin–orbit coupling on its heavy atoms can change the masses markedly.", "The moments are held in their order, which a real crystal may have lost at 300 K. Another order, even of nearly the same energy, can halve or double a heavy mass.", "Values are capped at 50 mₑ. A heavier mass is only rough, and the interpolation's noise can make it far too light.", "These masses can depend strongly on the U, and with the same U two codes differed by a quarter in one of our tests. Real carriers in such a crystal may hop as small polarons, which are left out.", "The remaining notes are on the crystal's structure and ground state.", "r²SCAN binds trivalent Yb too weakly, by about 0.6 eV for each Yb atom beyond its usual error, and divalent YbCl₂ by 0.4, in our tests against measurement. It also puts Yb's filled 4f levels too high, which narrows the gap of a compound of divalent Yb or closes it.", "Beside the open 4f shell of trivalent Ce, Eu or Yb, the gap in r²SCAN+U usually opens at the 4f levels, and was 4 to 8 times too narrow in our tests on five oxides.", "r²SCAN+U can choose the wrong magnetic order, or give one to a crystal that really has none."], "caution": "Some of these results are doubtful; see the notes after them.", "values": {"electron_mass_mₑ": "over 50", "electron_masses_by_direction_mₑ": {"along a": "over 50", "along b": "over 50", "normal to the ab plane": "over 50"}, "electron_density_of_states_mass_mₑ": 28, "effective_density_of_conduction_states_at_300_K_per_cm3": 3.7e+21, "distance_to_the_next_conduction_band_of_its_spin_eV": 1.87, "hole_mass_mₑ": 2.5, "hole_masses_by_direction_mₑ": {"along b": 1.8, "at 20° from a": 2.2, "at 20° from the normal to the ab plane": 4.6}, "hole_density_of_states_mass_mₑ": 4.1, "effective_density_of_valence_states_at_300_K_per_cm3": 2.1e+20, "distance_to_the_next_valence_band_of_its_spin_eV": 0.09}, "structure": {"cell": {"a": 7.916, "b": 5.279, "c": 6.79, "beta": 91.49}, "sites": [["Yb", "2a", 0, 0, 0], ["Fe", "2c", 0, 0, 0.5], ["P", "4i", 0.357, 0, 0.7341], ["O", "4i", 0.2386, 0, 0.5556], ["O", "4i", 0.2699, 0, 0.9312], ["O", "8j", 0.0297, 0.2581, 0.2714]], "relaxed_in": "r²SCAN+U (U = 2.5 eV on Fe)", "starting_structure": "a calculated one from the Alexandria database"}, "ground_state": {"method": "r²SCAN+U", "program": "dft", "energy_above_hull_meV_per_atom": 39, "magnetic_order": "antiferromagnetic"}, "notes_on_the_results": {"notes": ["Electrons: 64 mₑ along a, 120 along b and 480 normal to the ab plane, with a harmonic mean of 120. Their density-of-states mass, with all bands and valleys, is 28.1 mₑ. At the edge's own wavevector, the next band of its spin lies 1.97 eV higher. Among the states within 0.1 eV of the edge, that vertical distance falls to about 1.87 eV.", "The gap of these bands, 0.66 eV, is well under HSE06's, 3.69, but HSE06 can overstate the gaps of such compounds, so either may be the nearer.", "The magnetic cell is twice as large as the crystal's primitive cell. That folds the bands, so the next band can be the same one, brought from another wavevector.", "The remaining notes are on the crystal's structure and ground state.", "In its magnetic order, a distortion strains the crystal by up to 0.4%, which is averaged out in the structure that is given.", "A further run with spin–orbit coupling ended with markedly other moments than the ground state's, which may or may not be the coupling's doing."]}, "run_times": {"this_property": ["r²SCAN+U single point with band energies, 5 runs (24 atoms, 144 k-points, spin-polarised): from 4.5 min (bands at 98 k-points) to 9.6 min (bands at 320 k-points) on 16 vCPUs (Intel Xeon), summing to 34 min.", "BoltzTraP2, band interpolation and Boltzmann transport (24 atoms, 12 bands, 622 irreducible k-points): 11 s on 4 vCPUs (Intel Xeon).", "Together these used 9.2 vCPU-hours."]}}